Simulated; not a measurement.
{"formula": "Sr2CeO4", "space_group": "Pbam", "property": "orbital make-up of the electronic states", "method": {"name": "r²SCAN, with Löwdin's projections of the states", "program": "our DFT code", "known_error": "In our tests on 61 crystals, our DFT code and VASP agreed within 0.05 eV on a centre and 1 point on a share nine times in ten, but another choice of orbitals often changes a share by 10 to 60% of itself, and typically moves a centre by 0.1 eV, or by 0.3 for an early metal's d and 0.7 for a metal's p."}, "notes": ["Our DFT code projects the states on free atoms' orbitals, made orthogonal by Löwdin's method, and our own script averages over energy, so counts and shares are approximate.", "A shell's centre is the mean energy of the middle 80% of its filled states, over all its element's atoms, and its marks are the means around their 10% and 90% points. Its count includes its share of the bonds, so a formally empty shell has one too.", "What a shell has below the lowest energy that is counted, as in the 2s bands of N, O and F, is left out, so its count can be short.", "Energies are from the valence-band top, and states are counted down to −12 eV. A shell may have gaps between its marks, so its centre is a mean and needn't be a level. Weight in a distant band can pull a mark far out, and the centre too.", "The shares of the highest filled and the lowest empty state are means over any states that are degenerate with them. Those within 0.3 eV can differ, since a flatter band nearby can outweigh that state.", "The rest of the states lies in shells that aren't named, such as most elements' outer s, or in no orbital, as between the atoms. Most metals' empty p shells aren't projected on, so their neighbours' counts and shares take in part of that weight.", "The empty d shell of Sr is projected on for the shares, and not for the counts.", "The d shells of Sr and Ce are wide enough to take in part of the neighbours' states, so their weight in the filled states can be too high.", "These states are calculated without spin–orbit coupling, which would split Ce 4f.", "The remaining notes are on the crystal's structure and ground state.", "The gap in r²SCAN is typically 20 to 30% too narrow, by our tests."], "structure": {"cell": {"a": 6.118, "b": 10.336, "c": 3.617}, "sites": [["Sr", "4g", 0.0637, 0.3207, 0], ["Ce", "2b", 0, 0, 0.5], ["O", "4g", 0.2267, 0.0431, 0], ["O", "4h", 0.1434, 0.8058, 0.5]], "relaxed_in": "r²SCAN", "starting_structure": "a calculated one from the Materials Project"}, "values": {"filled_shells": {"Ce 5d": {"electrons_per_atom": 1.5, "centre_eV": -2.04, "lower_mark_eV": -2.6, "upper_mark_eV": -1.1}, "Ce 4f": {"electrons_per_atom": 0.9, "centre_eV": -0.76, "lower_mark_eV": -1.6, "upper_mark_eV": -0.1}, "O 2p": {"electrons_per_atom": 5.0, "centre_eV": -1.29, "lower_mark_eV": -2.3, "upper_mark_eV": -0.4}}, "shares_within_0.3_eV_of_the_valence_band_top_percent": {"O 2p": 78, "Ce 4f": 12, "Sr 4d": 3, "the rest": 6}, "shares_within_0.3_eV_of_the_conduction_band_bottom_percent": {"Ce 4f": 98, "O 2p": 1, "Sr 4d": 1}, "shares_of_the_highest_filled_state_percent": {"O 2p": 82, "Ce 4f": 10, "the rest": 7}, "shares_of_the_lowest_empty_state_percent": {"Ce 4f": 98, "Sr 4d": 1}}, "ground_state": {"method": "r²SCAN", "program": "our DFT code", "energy_above_hull_meV_per_atom": 0, "magnetic_order": "none"}, "run_times": {"this_property": ["Our DFT code, r²SCAN single point with density of states, 2 runs (14 atoms, 84 k-points, 810-point k-mesh for the density of states): 21 to 27 s each on 16 vCPUs (AMD EPYC).", "Of these, the runs added for the analysis of the shells (methods run: r²SCAN) used 7.2 vCPU-minutes.", "Of these, the runs added for the analysis of the band edges (methods run: r²SCAN) used 5.6 vCPU-minutes.", "A calculation may also rest on runs that weren't added for it."]}}